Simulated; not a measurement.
{"formula": "KOsCl2F6", "space_group": "Pmmn", "property": "magnetic ground state among collinear orders", "method": {"name": "r²SCAN+rVV10", "program": "dft", "known_error": "On insulators without a U in our tests, it told rightly whether a magnet has a net moment or is an antiferromagnet in 124 of 135, missed measured ordered moments by 0.4 μB on average, and gave an order to 9 of 22 that really have none. Its competing phases and elements may have used any of our builds. Put on one zero, their energies agreed within 0.13 meV per atom in nine of ten, but about one magnetic run in fifty ended in another state."}, "notes": ["The moments are spins alone, and a site's is that within a sphere whose radius is about 0.4 of its atom's shortest bond. That holds only a third to three quarters of a 4d or 5d ion's spin.", "A label such as F1 counts that element's sites, in the structure's order.", "The values with spin–orbit coupling rest on a further run, with no atom moved and the spins started along c. All the others leave it out.", "Without a U, the gap in r²SCAN+rVV10 of a compound with moments on an open d shell can be several times too narrow.", "With spin–orbit coupling a gap in r²SCAN+rVV10 is usually too narrow, so it needn't be nearer the real one than the gap without.", "The magnetic orders were compared without spin–orbit coupling, which is strong on Os, and can change which is lowest."], "caution": "Some of these results are doubtful; see the notes after them.", "values": {"magnetic_order": "antiferromagnetic", "kind_of_order_is_decided_in_this_method": true, "net_moment_μB_per_formula_unit": 0.0, "site_moments_μB": {"Os": [1.39, -1.39], "F1": [0.11, -0.11], "F2": [0.13, -0.13], "F3": [0.11, -0.11]}, "with_spin_orbit": {"sizes_of_spin_moments_μB": {"Os": 1.35}}, "without_it_on_the_same_k_points": {"sizes_of_spin_moments_μB": {"Os": 1.39}}, "list_of_orders": [{"order": "the ground state's order (spins opposed in all of the Os–Os pairs at 6.01 Å, half at 6.36 Å and half at 7.05 Å)", "energy_meV_per_magnetic_atom": -0.6}, {"order": "spins opposed in none of the Os–Os pairs at 6.01 Å, all at 6.36 Å and none at 7.05 Å", "energy_meV_per_magnetic_atom": -0.3}, {"order": "spins opposed in none of the Os–Os pairs at 6.01 Å, all at 6.36 Å and all at 7.05 Å", "energy_meV_per_magnetic_atom": -0.3}, {"order": "spins opposed in none of the Os–Os pairs at 6.01 Å, half at 6.36 Å and half at 7.05 Å", "energy_meV_per_magnetic_atom": -0.2}, {"order": "parallel spins", "energy_meV_per_magnetic_atom": 0}]}, "structure": {"origin_choice": 2, "cell": {"a": 6.015, "b": 8.841, "c": 8.038}, "sites": [["K", "2a", 0.25, 0.25, 0.2018], ["Os", "2b", 0.25, 0.75, 0.2141], ["Cl", "4e", 0.25, 0.6368, 0.7022], ["F", "4e", 0.25, 0.5364, 0.2133], ["F", "4f", 0.5245, 0.25, 0.6246], ["F", "4f", 0.5263, 0.25, 0.952]], "relaxed_in": "r²SCAN+rVV10", "starting_structure": "a calculated one from the Alexandria database"}, "ground_state": {"method": "r²SCAN+rVV10", "program": "dft", "energy_above_hull_meV_per_atom": 81}, "notes_on_the_results": {"notes": ["By their coarse meshes of k-points, the list's energies can be several meV off.", "The lowest orders that were compared lie within 1 meV per magnetic atom of each other, so in this method the crystal would order only below about 10 K, if at all, unless other pairs of spins couple more strongly.", "The crystal's relaxation moved far from the starting structure.", "Spins are opposed in all of the Os–Os pairs at 6.01 Å and in half at 6.36 Å. The spins form (100) layers 3.0 Å apart, two up and two down. With its spins parallel, the net moment is 3.00 μB per formula unit, which counts the spin outside the spheres too.", "This is the lowest state found from seven collinear starts. The list's distances and energies, per Os, are from rougher runs with fewer k-points, on the structure relaxed from parallel spins. With the full k-points, and relaxed only where that promised a gain, this state lies 0.6 meV per Os below parallel spins. Relaxing this order promised next to no gain, so its structure is the one to which the parallel start relaxed. The list leaves out further states, from 0.0 up.", "The ground state's band edges weren't searched for again with spin–orbit coupling, so its gap with that may be too wide."]}}